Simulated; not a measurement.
{"conductor": "NiAl (CsCl type)", "space_group": "Pm-3m (221)", "shape": "a free-standing (110) film", "atoms_in_the_bare_cut's_repeat": "Al9Ni9", "nominal_thickness_nm_at_r²SCAN's_lattice": 1.82, "series": ["The (110) films of NiAl (CsCl type)", "Conductors' bare films of about 1.8 nm in thickness"], "about": "The ballistic conductance counts the channels that are open along the current, with the atoms at rest. It's the most that this perfect periodic structure could pass, with ideal contacts, and isn't a resistivity: a real line conducts far less once it's longer than a mean free path, and roughness can scatter its surface's states most.", "method": "Plane-wave PAW DFT in VASP, in r²SCAN, PBEsol and RPBE, at 450 eV, with the datasets Al and Ni, about 15 Å of vacuum and no dipole correction. The structure is r²SCAN's, and in PBEsol and RPBE it's scaled evenly to that method's own bulk volume, without being relaxed again. The self-consistent run, which gives the work function, has a Gaussian smearing of 0.06 eV, and k-points that span 60 Å or more. In its fixed potential we took the bands and their slopes at 1696 k-points in r²SCAN, on a mesh that is 3 times as fine near the Fermi level. Our own script then continued each level linearly across its cell of that mesh, found the chemical potential at 300 K, and averaged the number of open channels over the electrons' energies. The bulk's values are calculated likewise, along the same direction. The nominal thickness is that of a layer that holds the conductor's atoms at the bulk's mean volume for an atom. The excess energy is at 0 K, over as much of the bulk crystal as its atoms make. 1 fΩ m² is 10⁻¹⁵ Ω m², and one quantum is 77.5 µS.", "structure_found_by": "It's a flat cut through the crystal. It keeps r²SCAN's bulk lattice along its plane, in the shortest repeat. PBEsol relaxed all its atoms, both as cut and from a shaken start with no symmetry. The shaken one ended no lower, to within 7 meV, so r²SCAN then relaxed the other. Longer repeats and other packings weren't searched, so it needn't be the lowest form, and a real film might reconstruct or break up. r²SCAN's relaxation has 0.1 eV of smearing, and k-points that span 40 Å or more. With those it also tried a start with parallel moments and one with mixed signs. No moment of 0.1 μB stayed that lowers the cell by 3 meV, so the final runs start with no spin.", "tests": "Our sums gave free electrons' exact conductance within 1% in one, two and three dimensions, but they can miscount at a node or a small gap, usually upwards, unless the mesh there is very fine. Several metals' bulk conductances are within about 1% of those that a second code, our DFT code, gave by another method, and CoSi's and CuAl2's within 3%. A finer mesh moved most tested bulks' by at most about 1%. In seven films, of Cu, Ru, Mo, NiAl, MoP, CoSi and NbAs, a cutoff of 600 eV, 5 Å more vacuum, denser k-points or a finer mesh for the bands moved r²SCAN's conductance by at most 1.1%, its excess energy by 0.4% and its work function by 0.03 eV (0.7%). ", "lab_check": "The conductance hasn't been checked against measurements. The work functions missed our check, on 24 clean faces of ten elements, in films of 1.5 nm or more, against Derry, Kern and Worth's recommended values (as arXiv:1902.07811 quotes them). On average r²SCAN's were 0.28 eV (5.9%) off, PBEsol's 0.20 eV (4.2%) and RPBE's 0.41 eV (8.7%), mostly too low, where our mark was 5%. Their changes between faces were 38 to 43% off, against a mark of 35%, though about 89% had the right sign.", "results": {"r²SCAN": {"ballistic_conductance_along": {"[001]": {"in_quanta_of_2e2_over_h_per_nm_of_width": 23.1, "per_area_of_the_cross_section_per_fOhm_m2": 0.982, "the_bulk's_per_fOhm_m2": 0.988, "over_the_bulk's": 0.995, "quanta_with_the_chemical_potential_shifted_by_eV": {"-0.2": 22.7, "-0.1": 22.9, "+0.1": 21.5, "+0.2": 21.0}, "conductivity_over_the_bulk's_if_all_states_had_one_lifetime": 0.824}, "[1-10]": {"in_quanta_of_2e2_over_h_per_nm_of_width": 20.7, "per_area_of_the_cross_section_per_fOhm_m2": 0.883, "the_bulk's_per_fOhm_m2": 1.03, "over_the_bulk's": 0.858, "quanta_with_the_chemical_potential_shifted_by_eV": {"-0.2": 21.3, "-0.1": 21.5, "+0.1": 20.7, "+0.2": 21.2}, "conductivity_over_the_bulk's_if_all_states_had_one_lifetime": 0.76}}, "density_of_states_at_the_chemical_potential_per_eV_and_atom_of_the_conductor": 0.436, "the_bulk's_density_of_states": 0.391, "work_function_eV": 4.86, "excess_energy_eV_per_atom": 0.143, "excess_energy_per_nominal_surface_J_m2": 1.79}, "PBEsol": {"lengths_scaled_by": 1.0003, "ballistic_conductance_along": {"[001]": {"in_quanta_of_2e2_over_h_per_nm_of_width": 23.3, "per_area_of_the_cross_section_per_fOhm_m2": 0.989, "the_bulk's_per_fOhm_m2": 0.995, "over_the_bulk's": 0.994, "quanta_with_the_chemical_potential_shifted_by_eV": {"-0.2": 23.0, "-0.1": 23.1, "+0.1": 21.6, "+0.2": 21.0}, "conductivity_over_the_bulk's_if_all_states_had_one_lifetime": 0.828}, "[1-10]": {"in_quanta_of_2e2_over_h_per_nm_of_width": 21.1, "per_area_of_the_cross_section_per_fOhm_m2": 0.897, "the_bulk's_per_fOhm_m2": 1.03, "over_the_bulk's": 0.87, "quanta_with_the_chemical_potential_shifted_by_eV": {"-0.2": 21.7, "-0.1": 21.7, "+0.1": 20.9, "+0.2": 21.9}, "conductivity_over_the_bulk's_if_all_states_had_one_lifetime": 0.779}}, "density_of_states_at_the_chemical_potential_per_eV_and_atom_of_the_conductor": 0.446, "the_bulk's_density_of_states": 0.401, "work_function_eV": 4.84, "excess_energy_eV_per_atom": 0.146, "excess_energy_per_nominal_surface_J_m2": 1.81}, "RPBE": {"lengths_scaled_by": 1.0186, "ballistic_conductance_along": {"[001]": {"in_quanta_of_2e2_over_h_per_nm_of_width": 22.8, "per_area_of_the_cross_section_per_fOhm_m2": 0.954, "the_bulk's_per_fOhm_m2": 0.966, "over_the_bulk's": 0.988, "quanta_with_the_chemical_potential_shifted_by_eV": {"-0.2": 22.6, "-0.1": 22.7, "+0.1": 21.3, "+0.2": 20.7}, "conductivity_over_the_bulk's_if_all_states_had_one_lifetime": 0.824}, "[1-10]": {"in_quanta_of_2e2_over_h_per_nm_of_width": 21.1, "per_area_of_the_cross_section_per_fOhm_m2": 0.88, "the_bulk's_per_fOhm_m2": 0.997, "over_the_bulk's": 0.883, "quanta_with_the_chemical_potential_shifted_by_eV": {"-0.2": 21.6, "-0.1": 21.6, "+0.1": 21.1, "+0.2": 22.1}, "conductivity_over_the_bulk's_if_all_states_had_one_lifetime": 0.797}}, "density_of_states_at_the_chemical_potential_per_eV_and_atom_of_the_conductor": 0.47, "the_bulk's_density_of_states": 0.425, "work_function_eV": 4.64, "excess_energy_eV_per_atom": 0.12, "excess_energy_per_nominal_surface_J_m2": 1.44}}, "agreement_on_the_conductance_per_area": {"[001]": {"range_across_methods_as_percent_of_their_mean": 4, "it_is": "within 3% of the bulk's in at least one method"}, "[1-10]": {"range_across_methods_as_percent_of_their_mean": 2, "it_is": "below the bulk's in every method"}}, "inside_the_film": {"about": "In r²SCAN. The shares of the conductance along [001] weigh each state by its projections on the atoms' spheres, which favour d orbitals.", "layers": 9, "spacings_of_the_top_layers_in_the_bulk_and_here_A": [[2.023, 2.016], [2.023, 2.015], [2.023, 2.03]], "percent_of_the_conductance_by_layer_from_the_top": [["AlNi", 12.6], ["AlNi", 10.9], ["AlNi", 11.4], ["AlNi", 10.4], ["AlNi", 9.4], ["AlNi", 10.4], ["AlNi", 11.4], ["AlNi", 10.9], ["AlNi", 12.6]]}, "structure_in_r²SCAN": {"repeat_A": [[2.8616, 0.0, 0.0], [0.0, 4.0469, 0.0]], "currents'_directions": {"[001]": [1.0, 0.0, 0.0], "[1-10]": [0.0, 1.0, 0.0]}, "atoms_A": [["Al", 1.431, 2.023, 7.425], ["Ni", 0.0, 0.0, 7.602], ["Al", 1.431, 0.0, 9.517], ["Ni", 0.0, 2.023, 9.542], ["Al", 1.431, 2.023, 11.553], ["Ni", 0.0, 0.0, 11.537], ["Al", 1.431, 0.0, 13.572], ["Ni", 0.0, 2.023, 13.577], ["Al", 1.431, 2.023, 15.6], ["Ni", 0.0, 0.0, 15.6], ["Al", 1.431, 0.0, 17.628], ["Ni", 0.0, 2.023, 17.623], ["Al", 1.431, 2.023, 19.647], ["Ni", 0.0, 0.0, 19.663], ["Al", 1.431, 0.0, 21.683], ["Ni", 0.0, 2.023, 21.658], ["Al", 1.431, 2.023, 23.775], ["Ni", 0.0, 0.0, 23.598]]}, "run_times": ["r²SCAN relaxation of a bulk crystal, in VASP, 2 runs (2 atoms): 11 to 27 s each on 16 vCPUs (AMD EPYC).", "r²SCAN bands of a bulk crystal, in VASP (2 atoms): 209 s on 16 vCPUs (AMD EPYC).", "PBEsol relaxation of a bulk crystal, in VASP, 2 runs (2 atoms): 7 to 8 s each on 16 vCPUs (AMD EPYC).", "PBEsol bands of a bulk crystal, in VASP (2 atoms): 84 s on 16 vCPUs (AMD EPYC).", "RPBE relaxation of a bulk crystal, in VASP, 2 runs (2 atoms): 8 to 10 s each on 16 vCPUs (AMD EPYC).", "RPBE bands of a bulk crystal, in VASP (2 atoms): 85 s on 16 vCPUs (AMD EPYC).", "PBEsol relaxation of a film, in VASP, 2 runs (18 atoms): 246 to 610 s each on 16 vCPUs (AMD EPYC).", "r²SCAN relaxation of a film, in VASP (18 atoms): 499 s on 16 vCPUs (AMD EPYC).", "r²SCAN single point of a film, in VASP, 2 runs (18 atoms): 850 to 1,208 s each on 16 vCPUs (AMD EPYC).", "r²SCAN bands of a film, in VASP (18 atoms): 14,031 s on 16 vCPUs (AMD EPYC).", "r²SCAN single point of a bulk crystal, in VASP (2 atoms): 75 s on 16 vCPUs (AMD EPYC).", "PBEsol bands of a film, in VASP (18 atoms): 4,346 s on 16 vCPUs (AMD EPYC).", "PBEsol single point of a bulk crystal, in VASP (2 atoms): 38 s on 16 vCPUs (AMD EPYC).", "RPBE bands of a film, in VASP (18 atoms): 5,052 s on 16 vCPUs (AMD EPYC).", "RPBE single point of a bulk crystal, in VASP (2 atoms): 42 s on 16 vCPUs (AMD EPYC)."]}